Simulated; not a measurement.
{"formula": "Hf2TiNi4Ge4", "space_group": "Immm", "property": "orbital make-up of the electronic states", "method": {"name": "r²SCAN, with Löwdin's projections of the states", "program": "our DFT code", "known_error": "In our tests on 61 crystals, our DFT code and VASP agreed within 0.05 eV on a centre and 1 point on a share nine times in ten, but another choice of orbitals often changes a share by 10 to 60% of itself, and typically moves a centre by 0.1 eV, or by 0.3 for an early metal's d and 0.7 for a metal's p."}, "notes": ["Our DFT code projects the states on free atoms' orbitals, made orthogonal by Löwdin's method, and our own script averages over energy, so counts and shares are approximate.", "A shell's centre is the mean energy of the middle 80% of its filled states, over all its element's atoms, and its marks are the means around their 10% and 90% points. Its count includes its share of the bonds, so a formally empty shell has one too.", "Energies are from the Fermi level, and states are counted down to −12 eV, or −17 for Hf 5d, Ti 3d, Ge 4s and Ge 4p. A shell may have gaps between its marks, so its centre is a mean and needn't be a level. Weight in a distant band can pull a mark far out, and the centre too.", "Densities of states are of both spins, and are converged to about 5%, except beside narrow peaks and in dips. Those at the Fermi level are averaged over about 0.1 eV, so beside a steep edge they take in its tail.", "The rest of the states lies in shells that aren't named, such as most elements' outer s, or in no orbital, as between the atoms. Most metals' empty p shells aren't projected on, so their neighbours' counts and shares take in part of that weight.", "These states are calculated without spin–orbit coupling, which would split Hf 5d."], "structure": {"cell": {"a": 3.88, "b": 6.411, "c": 12.73}, "sites": [["Hf", "4i", 0, 0, 0.3721], ["Ti", "2b", 0, 0.5, 0.5], ["Ni", "8l", 0, 0.2013, 0.1785], ["Ge", "4g", 0, 0.2933, 0], ["Ge", "4j", 0.5, 0, 0.2087]], "relaxed_in": "r²SCAN", "starting_structure": "a calculated one from the Open Quantum Materials Database"}, "values": {"filled_shells": {"Hf 5d": {"electrons_per_atom": 3.1, "centre_eV": -3.18, "lower_mark_eV": -8.1, "upper_mark_eV": -0.8}, "Ti 3d": {"electrons_per_atom": 3.0, "centre_eV": -1.96, "lower_mark_eV": -5.3, "upper_mark_eV": -0.4}, "Ni 3d": {"electrons_per_atom": 8.9, "centre_eV": -2.44, "lower_mark_eV": -4.1, "upper_mark_eV": -1.1}, "Ge 4s": {"electrons_per_atom": 1.4, "centre_eV": -9.77, "lower_mark_eV": -11.4, "upper_mark_eV": -5.6}, "Ge 4p": {"electrons_per_atom": 3.2, "centre_eV": -3.98, "lower_mark_eV": -6.6, "upper_mark_eV": -1.3}}, "states_at_the_fermi_level_per_eV_per_atom": 0.28, "mean_states_per_eV_per_atom_in_ranges_from_the_fermi_level": {"−1.5 to 0 eV": 0.64, "−0.3 to 0 eV": 0.23, "0 to 0.3 eV": 0.45, "0 to 1.5 eV": 0.54}, "shares_at_the_fermi_level_percent": {"Ni 3d": 47, "Ge 4p": 17, "Hf 5d": 16, "Ti 3d": 13, "Ge 4s": 2, "the rest": 4}, "states_at_the_fermi_level_per_eV_per_atom_of_its_element": {"Hf 5d": 0.25, "Ti 3d": 0.4, "Ni 3d": 0.36, "Ge 4s": 0.014, "Ge 4p": 0.13}}, "ground_state": {"method": "r²SCAN", "program": "our DFT code", "energy_above_hull_meV_per_atom": 36, "magnetic_order": "none"}, "notes_on_the_results": {"notes": ["Within 1.5 eV of the Fermi level the density of states, per eV and atom and averaged over about 0.1 eV, is highest (1.33) at the lower end of that range. Within 1.5 eV of the Fermi level it is lowest (0.19) at −0.10 eV."]}, "run_times": {"this_property": ["Our DFT code, r²SCAN single point with density of states (11 atoms, 10×10×10 k-mesh, 18×18×18 k-mesh for the density of states): 1.8 min on 16 vCPUs (AMD EPYC)."]}}